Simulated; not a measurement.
{"formula": "C24H30N8NiO12", "space_group": "P-1", "property": "relaxed structure and formation energy", "method": {"name": "r²SCAN+rVV10", "program": "dft", "known_error": "On molecular and organic crystals with hydrogen in our tests, none with a Hubbard U, it put 14 formation energies 0.1 eV per atom below their measured enthalpies, and made volumes 5% too small, on average. Its competing phases and elements may have used any of our builds. Put on one zero, their energies agreed within 0.13 meV per atom in nine of ten, but about one magnetic run in fifty ended in another state."}, "notes": ["The hull is built from a list of measured and predicted phases of these elements, in the same method. Most of those were relaxed by a learned potential and then loosely by DFT, which in a few left the potential's cell as it was.", "In our tests the cohesive energies of 22 transition metals missed by 0.4 eV per atom on average, and a compound carries its elements' errors in proportion.", "The states at the Fermi level are averaged over about 0.1 eV.", "The formation energy leaves out zero-point energy, which matters with so much hydrogen, and in our tests those of compounds rich in N–H bonds lay 0.06 to 0.19 eV per atom below their measured enthalpies.", "The cohesive energy is relative to free atoms, and not to free molecules.", "An organic compound can lie far above the hull and still keep, since its bonds change only over high barriers.", "The groups are judged by their atoms' distances, and leave out bonds to metals.", "A label such as C1 counts that element's sites, in the structure's order.", "The formation energy is relative to ferromagnetic fcc Ni, graphite, O₂ molecules, N₂ molecules and H₂ molecules.", "Our list of phases has no other structure of this formula, so none was compared.", "Without a U, r²SCAN+rVV10 can turn an insulating salt or complex with moments into a metal.", "r²SCAN+rVV10 can give a metal moments that are too large, or that the real one lacks, and can choose the wrong order."], "caution": "Some of these results are doubtful; see the notes after them.", "structure": {"cell": {"a": 7.558, "b": 9.585, "c": 10.074, "alpha": 99.33, "beta": 96.05, "gamma": 110.46}, "sites": [["Ni", "1a", 0, 0, 0], ["C", "2i", 0.0681, 0.3324, 0.0583], ["C", "2i", 0.1364, 0.7033, 0.917], ["C", "2i", 0.2083, 0.8307, 0.8405], ["C", "2i", 0.2818, 0.2456, 0.9304], ["C", "2i", 0.291, 0.1041, 0.845], ["C", "2i", 0.2868, 0.0713, 0.2564], ["C", "2i", 0.3135, 0.2725, 0.4612], ["C", "2i", 0.3504, 0.7433, 0.417], ["C", "2i", 0.3857, 0.1699, 0.3961], ["C", "2i", 0.4117, 0.3641, 0.5879], ["C", "2i", 0.4206, 0.6422, 0.3481], ["C", "2i", 0.4448, 0.8379, 0.5432], ["O", "2i", 0.086, 0.6585, 0.246], ["O", "2i", 0.1033, 0.8319, 0.42], ["O", "2i", 0.1536, 0.103, 0.1977], ["O", "2i", 0.2066, 0.4948, 0.5897], ["O", "2i", 0.3448, 0.97, 0.2091], ["O", "2i", 0.4237, 0.5501, 0.7696], ["N", "2i", 0.0847, 0.2107, 0.9571], ["N", "2i", 0.1679, 0.7451, 0.3571], ["N", "2i", 0.2314, 0.9808, 0.9209], ["N", "2i", 0.3415, 0.4772, 0.6537], ["H", "2i", -0.0026, 0.1996, 0.8683], ["H", "2i", 0.1198, 0.4401, 0.0235], ["H", "2i", 0.1073, 0.8084, 0.7465], ["H", "2i", 0.1622, 0.3442, 0.1529], ["H", "2i", 0.1428, 0.6012, 0.8552], ["H", "2i", 0.1839, 0.2814, 0.4138], ["H", "2i", 0.1885, 0.0677, 0.749], ["H", "2i", 0.2328, 0.7297, 0.0146], ["H", "2i", 0.3265, 0.3428, 0.8806], ["H", "2i", 0.329, 1.0043, 1.0079], ["H", "2i", 0.3457, 0.8351, 0.8119], ["H", "2i", 0.3769, 0.2778, 0.0291], ["H", "2i", 0.3454, 0.5694, 0.2503], ["H", "2i", 0.3863, 0.9151, 0.595], ["H", "2i", 0.434, 0.1234, 0.8206]], "relaxed_in": "r²SCAN+rVV10", "before_relaxation": {"source": "a measured one from the Crystallography Open Database", "space_group": "P-1", "cell": {"a": 7.766, "b": 9.784, "c": 10.403, "alpha": 99.83, "beta": 97.97, "gamma": 108.39}, "sites": [["Ni", "1a", 0, 0, 0], ["C", "2i", 0.0622, 0.3261, 0.06], ["C", "2i", 0.135, 0.7085, 0.9189], ["C", "2i", 0.2033, 0.8306, 0.8461], ["C", "2i", 0.2719, 0.2382, 0.9374], ["C", "2i", 0.2844, 0.0991, 0.8554], ["C", "2i", 0.2886, 0.0679, 0.2569], ["C", "2i", 0.3127, 0.2674, 0.4571], ["C", "2i", 0.355, 0.7432, 0.4227], ["C", "2i", 0.3867, 0.1686, 0.3941], ["C", "2i", 0.4082, 0.3581, 0.58], ["C", "2i", 0.4256, 0.6447, 0.3562], ["C", "2i", 0.4457, 0.8368, 0.5452], ["O", "2i", 0.0934, 0.6585, 0.2536], ["O", "2i", 0.1091, 0.8286, 0.4206], ["O", "2i", 0.1565, 0.0974, 0.1978], ["O", "2i", 0.2011, 0.4847, 0.5804], ["O", "2i", 0.347, 0.9689, 0.2156], ["O", "2i", 0.4106, 0.536, 0.7587], ["N", "2i", 0.0819, 0.208, 0.9609], ["N", "2i", 0.1726, 0.743, 0.3609], ["N", "2i", 0.2268, 0.9785, 0.9258], ["N", "2i", 0.3325, 0.467, 0.6442], ["H", "2i", 0.0088, 0.2017, 0.8822], ["H", "2i", 0.1001, 0.418, 0.0306], ["H", "2i", 0.1156, 0.8098, 0.7631], ["H", "2i", 0.144, 0.3399, 0.1442], ["H", "2i", 0.1451, 0.6189, 0.8693], ["H", "2i", 0.2007, 0.2724, 0.4171], ["H", "2i", 0.2042, 0.0723, 0.7681], ["H", "2i", 0.2172, 0.7355, 0.0054], ["H", "2i", 0.3027, 0.3172, 0.8903], ["H", "2i", 0.3198, 0.9989, 0.9976], ["H", "2i", 0.3211, 0.8316, 0.8244], ["H", "2i", 0.3594, 0.2693, 0.0219], ["H", "2i", 0.3641, 0.5836, 0.2728], ["H", "2i", 0.3951, 0.9026, 0.5865], ["H", "2i", 0.4106, 0.1161, 0.8437]]}}, "values": {"formation_energy_eV_per_atom": -0.241, "energy_above_hull_meV_per_atom": 350, "cohesive_energy_eV_per_atom": 4.68, "band_gap_eV": 0.0, "states_at_fermi_level_per_eV_per_atom": 0.12, "unenhanced_sommerfeld_coefficient_mJ_per_K2_per_mol_of_atoms": 0.28, "density_g_per_cm3": 1.7, "volume_Å3_per_atom": 8.86, "magnetic_order": "ferromagnetic", "kind_of_order_is_decided_in_this_method": false, "net_moment_μB_per_formula_unit": 2.0, "covalent_groups_of_non_metals_per_formula_unit": {"C10H24N4": 1, "C7H3N2O6": 2}, "dimensions_of_bonding": 0, "is_polar": false, "nearest_neighbours_Å": {"N–H": 1.02, "C–H": 1.08, "O–N": 1.22, "C–O": 1.25, "C–C": 1.39, "Ni–N": 2.03}, "neighbours": {"Ni": "4 N (2 at 2.03 and 2 at 2.05 Å) and 2 O at 2.09 Å [NiN₄O₂ octahedron, angles 85 to 95°]", "C1, C3, C4 and C5": "2 H at 1.09 to 1.10 Å (108° apart), 1 N at 1.47 to 1.48 Å and 1 C at 1.51 to 1.52 Å (N–C–C 108 to 113°)", "C2": "2 H at 1.09 and 1.10 Å (107° apart) and 2 C at 1.52 Å (C–C–C 114°)", "C6": "2 O at 1.25 and 1.27 Å (126° apart) and 1 C at 1.51 Å", "C7, C11 and C12": "1 H at 1.08 Å and 2 C at 1.39 Å (C–C–C 117 to 119°)", "C8 and C10": "2 C at 1.39 Å and 1 N at 1.45 to 1.46 Å", "C9": "3 C (2 at 1.39 and 1 at 1.51 Å)", "O1, O2, O4 and O6": "1 N at 1.22 to 1.23 Å", "O3": "1 C at 1.27 Å and 1 Ni at 2.09 Å (C–O–Ni 126°)", "O5": "1 C at 1.25 Å", "N1 and N3": "1 H at 1.02 Å, 2 C at 1.47 to 1.48 Å (C–N–C 113°) and 1 Ni at 2.03 to 2.05 Å", "N2 and N4": "2 O at 1.22 to 1.23 Å (124° apart) and 1 C at 1.45 to 1.46 Å", "H1 and H10": "1 N at 1.02 Å, facing 1 O at 2.10 to 2.13 Å (N–H···O 139 to 141°)", "H2, H3, H4, H5, H6, H7, H8, H9, H11, H12, H13, H14 and H15": "1 C at 1.08 to 1.10 Å"}, "lowest_mixture_of_other_formulas": [{"formula": "NH4CH2O2N", "space_group": "Ibam", "share_of_atoms": 0.367, "formation_energy_eV_per_atom": -0.731, "structure_is_from": "the Materials Project"}, {"formula": "(NH4)2CO3·H2O", "space_group": "Pnma", "share_of_atoms": 0.34, "formation_energy_eV_per_atom": -0.855, "structure_is_from": "OQMD"}, {"formula": "C", "share_of_atoms": 0.267}, {"formula": "NiO", "space_group": "Fm-3m", "share_of_atoms": 0.027, "formation_energy_eV_per_atom": -1.214, "structure_is_from": "the Materials Project"}], "energy_above_that_mixture_meV_per_atom": 350}, "measured": ["Measured at an unlisted temperature: a = 7.766 Å, b = 9.784 Å, c = 10.403 Å, α = 99.83°, β = 97.97° and γ = 108.39° (Zakaria et al., Acta Crystallographica B, 2002; COD 2103234). The relaxed volume is 8.2% smaller. In the measured cell, the relaxed fractional coordinates put every atom but H within 0.16 Å of its measured place, and every H within 0.33 Å. A measured place of H is often rough, above all where it was found with X-rays, which hardly see H and put it too near the atom that it is bonded to."], "notes_on_the_results": {"notes": ["DFT reaches this structure both by itself and after a learned potential has taken the relaxation's first steps. No distortion of lower symmetry was looked for, except any that an order of spins or orbitals brings, so the crystal may be unstable against one.", "Its volume ends 8% smaller than in the measured structure from which it began. The calculation leaves out thermal and zero-point expansion.", "The strongest bonds, judged by their lengths, form separate NiC₂₄O₁₂N₈H₃₀ groups, and the shortest contact between those is H–H at 2.12 Å. Between atoms other than H it is O–N at 2.85 Å.", "The magnetic order is undecided, since the lowest states are too close to rank with confidence.", "Its Fermi level lies about 0.1 eV above a gap of about 0.9 eV, with 1 electron between them for every 75 atoms, and about 0.6 eV below a gap of about 1.1 eV, with 8 holes between them for every 75 atoms."]}, "run_times": {"relaxation_and_ground_state": ["The learned potential PET-OMat, first guess at the structure, which DFT may not use (75 atoms): 89 s on 4 vCPUs (AMD EPYC).", "r²SCAN+rVV10 single point, 19 runs: from 16 s (75 atoms, 18 k-points, spin-polarised) to 3.8 min (75 atoms, 168 k-points, spin-polarised) on 16 vCPUs, summing to 19 min.", "r²SCAN+rVV10 relaxation, 9 runs: from 1.8 min (75 atoms, 160 k-points, 2 steps) to 12 min (150 atoms, 84 k-points, spin-polarised, 3 steps) on 16 vCPUs (Intel Xeon), summing to 42 min.", "r²SCAN+rVV10 single point with band energies, 2 runs (75 atoms, 168 k-points, spin-polarised): 5.3 min (bands at 30 k-points) and 5.8 min (bands at 214 k-points) on 16 vCPUs (Intel Xeon).", "Together these used 19 vCPU-hours."]}}